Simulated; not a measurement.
{"title": "SOCl₂ breaking its S–Cl bond, on bare rutile SnO₂(110)", "sort": "an etchant's dissociation", "process": "chemical etching, by neutral molecules or atoms in a vacuum, with no ions, light or solvent", "equation": "the surface + SOCl₂(g) → Cl (on 1 Sn) + SOCl (on 1 O and 1 Sn)", "notation": "A star marks an atom that is bound to the rest of the solid, a dot a dangling bond, and (g) one molecule or atom in the gas.", "surface": "bare rutile SnO₂(110).", "molecules": ["SOCl₂, thionyl chloride"], "series": [{"series": "A molecule breaks one of its bonds on a bare surface (the surface: bare rutile SnO₂(110))", "what_changes": "the etchant", "here": "SOCl₂"}, {"series": "A molecule breaks one of its bonds on a bare surface (the etchant: SOCl₂)", "what_changes": "the surface and its site", "here": "bare rutile SnO₂(110)"}], "method": {"slab": "The slab was cut from the bulk crystal, with 4 trilayers, of which the lowest 2 are held. Its back is bare and relaxed. For this record DFT relaxed all but the 72 held atoms of the slab's 144 (Sn₄₈O₉₆), in a periodic cell of 11.71 by 11.71 Å at 70° (1.29 nm²) that is 30 Å high. The cell's sides and the held atoms' places were set beforehand, with our DFT code, another plane-wave PAW code.", "dft": "Plane-wave PAW DFT in VASP 6.6.1, with a cutoff of 500 eV, the Γ point alone, Gaussian smearing of 0.01 eV and a dipole correction. Each gas is one molecule in a box, at the same cutoff. The PAW datasets are VASP's Cl_h, O_GW_new, S_h and Sn_d, whose projectors are applied in real space on slabs. Structures were converged on r²SCAN+rVV10's own forces, to 0.03 eV/Å unless a doubt says otherwise, by our optimiser, in which a learned potential only chooses the next point. Each energy is then a single point from a fresh start, with its total moment held at a whole number. Where a closed shell on a slab had orbitals that polarise easily, or a narrow gap, a start with opposed moments was tried too, and a triplet if that won, if the gap was narrow or, in r²SCAN+rVV10, if one atom had filled and empty levels close together. A molecule with a small gap was tried at other total moments. Other methods began from r²SCAN+rVV10's moments, and on a slab kept an open shell's total. The lowest state is given, and that search can miss a lower one. The values in HSE06-D3(BJ), rev-vdW-DF2 and RPBE are such single points on r²SCAN+rVV10's structures, and not those methods' own minima or saddles. RPBE has no dispersion term, so can put a state that dispersion binds, as it does a large adsorbed molecule, far too high. Short launches in RPBE start each run, seed its spins, and print the charges of r²SCAN+rVV10's orbitals, which they then hold still. Their energies and forces, of which VASP can warn, aren't used. HSE06's exact exchange is on VASP's coarser grid (PRECFOCK = Fast), which by an estimate puts about 1% of such cases off by 0.02 to 0.05 eV, or over 10% of a small value.", "search": "Paths were searched with the potential PET-MAD (PET-MAD-S 1.6, learned from r²SCAN without spin), with D3(BJ) added. From 1 choice of reacting atoms it relaxed 112 poses with the bonds half made, tried to climb from 20 of them to saddles, and drove the bonds from 10 other starts, and found 10 paths, repeats included. One of the lowest paths was then tried in DFT. A lower path, or another reaction altogether, may exist. Any barrier between the gas and the path's start wasn't searched for in DFT. Beside those counts, a second search from 36 new starts, with another learned potential, offered DFT one further path. The lowest product was sought from poses of the whole gas, and then by 204 relaxations in another learned potential, with the fragments set down at random sites or as in like cases' products. DFT relaxed 4 of the forms that those searches gave. The times that are listed leave out those searches' runs on the potentials.", "zero_point_terms": "They are harmonic, from the vibrations of 13 atoms at and around the reacting bonds, with all the others held. DFT's are from central differences of 0.03 Å, which soften the turning of an X–H, so that a free H₂'s or HF's reads up to about 200i cm⁻¹. "}, "known_errors": ["This sort of step hasn't been checked against measurements. Where 17 saddles from the same search were set against experiments, mostly for small molecules on silicon and metals, r²SCAN+rVV10's energy from the gas was off by 0.38 eV on average (70% of their mean size), and too low in 16. These checks, and any counts of repeated searches, are from calculations in our DFT code, another code. The quickest 26 of 28 steps that were searched afresh in both codes had the same sort of outcome, though in one a search found only a part of the path. Their r²SCAN+rVV10 barriers and other energies differed by a mean 0.018 eV (under 2%), and by at most 0.05 eV but for two reaction energies (0.13 and 0.28 eV), whose searches probably found different products. The other 2 weren't compared.", "In a random 44 steps with a whole barrier, a harder search from another seed moved that by a mean 0.04 eV (3%), and lowered no highest saddle by over 0.05 eV, but in two it found only a barrier 0.3 or 0.5 eV (5 or 48%) higher. Of eight with a partial or stray path, it lowered one by 1.05 eV (75% of those barriers' mean). Of 11 with no barrier, it gave a saddle in one. ", "Energies are electronic ones, extrapolated to no smearing, with no zero-point, thermal or entropy terms and no spin–orbit coupling. They hold for this slab and coverage, and the slab's size wasn't varied for this case."], "doubts": ["Binding on this face changes with the number of layers. On the bare slab, split water is bound about 0.1 eV (6%) more weakly than with five or six."], "reacting_bonds": {"mechanism_searched": "One S–Cl bond parts. The halves were drawn towards open atoms of the surface, but are free to end anywhere, or to part further.", "site_and_mechanism": "with Cl drawn to Sn and S to O", "bonds_to_break": ["Cl147–S145"], "pairs_that_the_search_drew_together": ["Sn115–Cl147", "O139–S145"]}, "outcome": "No barrier was found along this path. DFT followed it downhill to the reacted state. It starts 0.43 eV below the reactants apart, with the gas's nearest atom 3.3 Å from one of the surface's. The lowest product found with no other bond of the gas parted is another form of Cl (on 1 Sn) + SOCl (on 1 O and 1 Sn). DFT also met a lower product, in which another of the gas's bonds is stretched by over a fifth, for a reaction energy of -3.07 eV in r²SCAN+rVV10.", "values": [{"quantity": "barrier from the path's start to its end", "definition": "No saddle was found, in r²SCAN+rVV10. The other methods didn't test that.", "eV": {"r²SCAN+rVV10": 0.0}}, {"quantity": "reaction energy", "definition": "The energy of the path's end less that of the reactants apart. It's negative where the step releases energy. The product is the minimum in which this path ends, and may not be the lowest.", "eV": {"r²SCAN+rVV10": -2.84, "HSE06-D3(BJ)": -2.91, "rev-vdW-DF2": -2.4, "RPBE": -1.18}, "agreement": "The slab's 3 methods with dispersion agree on the sign, and span 0.51 eV, or 18% of r²SCAN+rVV10's value. RPBE, without dispersion, has the same sign as r²SCAN+rVV10.", "zero_point_term_to_add_eV": {"r²SCAN+rVV10": 0.05}}, {"quantity": "reaction energy to the lowest product found", "definition": "The energy of the same bond's splitting, to the lowest product of a separate search over sites and conformers, which a learned potential proposed and DFT relaxed. No path to that product was calculated. This case's series take this value. In it S145 is bonded to O146, O139 and Cl148; Cl147 is bonded to Sn115.", "eV": {"r²SCAN+rVV10": -2.91, "HSE06-D3(BJ)": -3.08, "rev-vdW-DF2": -2.4, "RPBE": -1.19}, "agreement": "The slab's 3 methods with dispersion agree on the sign, and span 0.68 eV, or 23% of r²SCAN+rVV10's value. RPBE, without dispersion, has the same sign as r²SCAN+rVV10."}], "states": {"about": "All of these are r²SCAN+rVV10's, unless a key names another method. An atom's number is its place in the cell, and a bonded neighbour is any atom within about 1.3 times the sum of the covalent radii, which at a saddle can be a mere contact. Energies count from the surface before the step, with any arriving gas far away. Stiff vibrations are the harmonic ones above 1300 cm⁻¹, of the atoms around the reacting bonds alone. A slab's gap and edges are those of the whole thin slab at its k-points, surface states and underside included, so they aren't the material's own. Where a molecule has no bound empty level, its LUMO is a state of its box. The dipole is the whole cell's, and is positive where its positive end is on top. Bader's charges are from VASP's smooth valence density, in basins that critic2 found, and in tests lay up to 0.23 e from those of our DFT code (about 6% of Si's, and 10% of H's). ", "in_order": [{"state": "the surface before the step", "is": "a minimum", "bonded_neighbours_Å": {"Sn115": "O103 1.99, O133 2.05, O138 2.05, O127 2.05, O132 2.05", "O139": "Sn126 1.98, Sn121 1.98"}, "bader_charges_e": {"Sn115": 2.49, "O139": -1.2}, "gap_eV": {"r²SCAN+rVV10": 1.39, "HSE06-D3(BJ)": 2.37}, "band_edges_from_the_vacuum_eV": {"r²SCAN+rVV10": {"highest_filled": -7.83, "lowest_empty": -6.43}, "HSE06-D3(BJ)": {"highest_filled": -8.66, "lowest_empty": -6.29}}, "dipole_e_Å": -0.04}, {"state": "the arriving gas", "is": "a molecule of SOCl₂", "lengths_Å": {"Cl147–S145": 2.09}, "bonded_neighbours_Å": {"S145": "O146 1.43, Cl148 2.09, Cl147 2.09", "Cl147": "S145 2.09"}, "bader_charges_e": {"S145": 1.7, "Cl147": -0.27}, "homo_lumo_gap_eV": {"r²SCAN+rVV10": 4.42, "HSE06-D3(BJ)": 5.37}}, {"state": "the path's start", "is": "no minimum, but the point from which DFT's free relaxation began, as the potential's search placed it", "energy_eV": -0.43, "lengths_Å": {"Cl147–S145": 2.15, "Sn115–Cl147": 3.84, "O139–S145": 3.32}}, {"state": "the path's end", "is": "a minimum", "energy_eV": -2.84, "lengths_Å": {"Cl147–S145": 3.94, "Sn115–Cl147": 2.36, "O139–S145": 3.36}, "stiff_vibrations_per_cm": [1303], "bonded_neighbours_Å": {"Sn115": "O132 2.07, O133 2.09, O127 2.09, O138 2.10, O103 2.12, Cl147 2.36", "O139": "Sn126 1.97, Sn121 2.01", "S145": "O146 1.43, O144 1.55, Cl148 2.44", "Cl147": "Sn115 2.36"}, "bader_charges_e": {"Sn115": 2.47, "O139": -1.2, "S145": 2.23, "Cl147": -0.58, "sum over the atoms from the gas": 0.1}, "gap_eV": {"r²SCAN+rVV10": 1.27, "HSE06-D3(BJ)": 2.17}, "dipole_e_Å": 0.0, "other_bonds_since_the_reactants": "Sn120–Cl148 and O144–S145 formed"}]}, "structures": {"about": "Positions in Å of the reacting groups and the atoms that hold them, with the vacuum along +z. The minima and saddles are r²SCAN+rVV10's. The slab is periodic in its plane, so two bonded atoms may be printed a cell apart.", "the path's start": "O103 9.79 2.75 15.36; Sn115 9.79 2.74 17.36; Sn120 7.17 0.91 17.34; Sn121 13.02 0.91 17.74; Sn126 10.40 -0.92 17.74; O127 10.39 4.68 17.63; O132 7.76 2.85 17.62; O133 11.82 2.64 17.61; O138 9.19 0.80 17.62; O139 11.71 0.00 18.92; O144 9.09 -1.84 18.92; S145 10.89 0.88 22.02; O146 11.58 1.27 23.21; Cl147 10.05 2.68 21.19; Cl148 9.08 0.00 22.60", "the path's end": "O103 9.80 2.75 15.45; Sn115 9.80 2.75 17.57; Sn120 7.16 0.91 17.44; Sn121 13.05 0.96 17.75; Sn126 10.49 -0.84 17.50; O127 10.42 4.75 17.51; O132 7.74 2.85 17.47; O133 11.88 2.64 17.46; O138 9.20 0.73 17.44; O139 11.68 -0.02 18.84; O144 9.03 -1.67 19.04; S145 8.90 -1.02 20.44; O146 8.25 -1.91 21.34; Cl147 9.91 2.76 19.92; Cl148 7.14 0.61 19.97"}, "run_times": ["search for the step's paths with the learned potential PET-MAD and D3(BJ) (148 atoms): 1,867 s on 16 vCPUs (AMD EPYC).", "starts for a second search with the learned potential PET-MAD and D3(BJ) (148 atoms): 486 s on 8 vCPUs (AMD EPYC).", "searches for saddles and their ends with a learned potential, and not DFT (148 atoms): 90 s on one shared H100.", "single points on a second search's paths with the learned potential PET-MAD and D3(BJ) (148 atoms): 69 s on 4 vCPUs (AMD EPYC).", "r²SCAN+rVV10 relaxation in VASP, with the learned potential PET-MAD choosing the steps, 7 runs (144 to 148 atoms): 448 to 5,277 s each on 32 vCPUs (AMD EPYC, Intel Xeon).", "r²SCAN+rVV10 single point in VASP, after a rough start in RPBE, 9 runs (144 to 148 atoms): 345 to 699 s each on 32 vCPUs (AMD EPYC, Intel Xeon).", "r²SCAN+rVV10 relaxation of a molecule in VASP, with the learned potential PET-MAD choosing the steps (4 atoms): 264 s on 8 vCPUs (Intel Xeon).", "r²SCAN+rVV10 single point of a molecule in VASP, after a rough start in RPBE (4 atoms): 111 s on 8 vCPUs (AMD EPYC).", "r²SCAN+rVV10 search for saddles and their ends in VASP, with the learned potential PET-MAD choosing the steps (148 atoms): 7,894 s on 32 vCPUs (AMD EPYC).", "rev-vdW-DF2 single point in VASP, after a rough start in RPBE, 3 runs (144 to 148 atoms): 980 to 2,082 s each on 16 vCPUs (AMD EPYC, Intel Xeon).", "RPBE single point in VASP, after a rough start in RPBE, 3 runs (144 to 148 atoms): 881 to 1,158 s each on 16 vCPUs (AMD EPYC, Intel Xeon).", "HSE06-D3(BJ) single point in VASP, after a rough start in RPBE, 3 runs (144 to 148 atoms): 1,620 to 1,645 s each on 32 vCPUs (AMD EPYC).", "rev-vdW-DF2 single point of a molecule in VASP, after a rough start in RPBE (4 atoms): 52 s on 8 vCPUs (AMD EPYC).", "RPBE single point of a molecule in VASP, after a rough start in RPBE (4 atoms): 28 s on 8 vCPUs (AMD EPYC).", "HSE06-D3(BJ) single point of a molecule in VASP, after a rough start in RPBE (4 atoms): 40 s on 8 vCPUs (AMD EPYC).", "r²SCAN+rVV10 force constants by finite differences in VASP, 2 runs (144 to 148 atoms): 8,261 to 11,171 s each on 32 vCPUs (AMD EPYC).", "r²SCAN+rVV10 force constants by finite differences in VASP (4 atoms): 886 s on 8 vCPUs (AMD EPYC)."]}